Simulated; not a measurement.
{"formula": "ScCo4B", "space_group": "P6/mmm", "property": "orbital make-up of the electronic states", "method": {"name": "r²SCAN, with Löwdin's projections of the states", "program": "our DFT code", "known_error": "In our tests on 61 crystals, our DFT code and VASP agreed within 0.05 eV on a centre and 1 point on a share nine times in ten, but another choice of orbitals often changes a share by 10 to 60% of itself, and typically moves a centre by 0.1 eV, or by 0.3 for an early metal's d and 0.7 for a metal's p."}, "notes": ["Our DFT code projects the states on free atoms' orbitals, made orthogonal by Löwdin's method, and our own script averages over energy, so counts and shares are approximate.", "A shell's centre is the mean energy of the middle 80% of its filled states, over all its element's atoms, and its marks are the means around their 10% and 90% points. Its count includes its share of the bonds, so a formally empty shell has one too.", "Energies are from the Fermi level, and states are counted down to −12 eV, or −17 for Sc 3d and B 2p. A shell may have gaps between its marks, so its centre is a mean and needn't be a level. Weight in a distant band can pull a mark far out, and the centre too.", "Densities of states are of both spins, and are converged to about 5%, except beside narrow peaks and in dips. Those at the Fermi level are averaged over about 0.1 eV, so beside a steep edge they take in its tail.", "The rest of the states lies in shells that aren't named, such as most elements' outer s, or in no orbital, as between the atoms. Most metals' empty p shells aren't projected on, so their neighbours' counts and shares take in part of that weight.", "The d shell of Sc is wide enough to take in part of the neighbours' states, so its weight in the filled states and at the Fermi level can be too high.", "The remaining notes are on the crystal's structure and ground state.", "r²SCAN puts the magnetic metals Cr, Fe and Co too low in energy beside many of their compounds, so one that has been made can seem unstable, most of all where that element is among its competing phases.", "r²SCAN can give a metal moments that are too large, or that the real one lacks, and can choose the wrong order."], "caution": "The crystal's structure or ground state is in some doubt; see the notes after the results.", "values": {"filled_shells": {"Sc 3d": {"electrons_per_atom": 1.9, "centre_eV": -2.43, "lower_mark_eV": -5.5, "upper_mark_eV": -0.5}, "Co 3d": {"electrons_per_atom": 7.8, "centre_eV": -2.7, "lower_mark_eV": -4.7, "upper_mark_eV": -0.8}, "B 2p": {"electrons_per_atom": 2.8, "centre_eV": -4.41, "lower_mark_eV": -6.9, "upper_mark_eV": -1.4}}, "states_at_the_fermi_level_per_eV_per_atom": 0.93, "mean_states_per_eV_per_atom_in_ranges_from_the_fermi_level": {"−1.5 to 0 eV": 0.83, "−0.3 to 0 eV": 0.8, "0 to 0.3 eV": 0.99, "0 to 1.5 eV": 0.85}, "shares_at_the_fermi_level_percent": {"Co 3d": 80, "Sc 3d": 9, "B 2p": 4, "the rest": 7}, "states_at_the_fermi_level_per_eV_per_atom_of_its_element": {"Sc 3d": 0.52, "Co 3d": 1.12, "B 2p": 0.2}}, "structure": {"cell": {"a": 4.87, "c": 6.779}, "sites": [["Sc", "1a", 0, 0, 0], ["Sc", "1b", 0, 0, 0.5], ["Co", "2c", "1/3", "2/3", 0], ["Co", "6i", 0.5, 0, 0.2845], ["B", "2d", "1/3", "2/3", 0.5]], "relaxed_in": "r²SCAN", "starting_structure": "a calculated one from the Alexandria database"}, "ground_state": {"method": "r²SCAN", "program": "our DFT code", "energy_above_hull_meV_per_atom": 82, "magnetic_order": "antiferromagnetic", "kind_of_order_is_decided_in_this_method": false}, "notes_on_the_results": {"notes": ["Within 1.5 eV of the Fermi level the density of states, per eV and atom and averaged over about 0.1 eV, is highest (1.32) at the lower end of that range. Within 1.5 eV of the Fermi level it is lowest (0.60) at −0.35 eV.", "The remaining notes are on the crystal's structure and ground state.", "The magnetic order is undecided, since the lowest states are too close to rank with confidence.", "In its magnetic order, a distortion shifts atoms by up to 0.06 Å, which is averaged out in the structure that is given."]}, "run_times": {"this_property": ["Our DFT code, r²SCAN single point with density of states (48 atoms, 243 k-points, 768-point k-mesh for the density of states, spin-polarised): 5.2 min on 16 vCPUs (AMD EPYC)."]}}